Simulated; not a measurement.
{"formula": "VMoS4", "space_group": "P-6m2", "property": "magnetic ground state among collinear orders", "method": {"name": "r²SCAN+rVV10", "program": "dft", "known_error": "On metals of V to Ni other than oxides and halides in our tests, it told rightly whether a magnet has a net moment or is an antiferromagnet in 82 of 96, made strong magnets' net moments 14% too large on average, and gave moments to 13 of 22 that have no magnetic order. Its competing phases and elements may have used one too. Put on one zero, their energies agreed within 0.13 meV per atom in nine of ten, but about one magnetic run in fifty ended in another state."}, "notes": ["The moments are spins alone, and a site's is that within a sphere whose radius is about 0.4 of its atom's shortest bond.", "A label such as S2 counts that element's sites, in the structure's order.", "Moments that are too large can reverse the polarisation's sign, as they do in iron.", "In our tests, without rVV10, r²SCAN made most magnetic metals' net moments too large, a few by over half. A weak moment can be several times too large, and even a large one may not be real."], "caution": "Some of these results are doubtful; see the notes after them.", "structure": {"cell": {"a": 3.174, "c": 12.288}, "sites": [["V", "1a", 0, 0, 0], ["Mo", "1d", "1/3", "2/3", 0.5], ["S", "2g", 0, 0, 0.3735], ["S", "2h", "1/3", "2/3", 0.1204]], "relaxed_in": "r²SCAN+rVV10", "starting_structure": "a calculated one from the Open Quantum Materials Database"}, "values": {"magnetic_order": "ferromagnetic", "kind_of_order_is_decided_in_this_method": false, "net_moment_μB_per_formula_unit": 0.96, "magnetisation_T": 0.1, "site_moments_μB": {"V": 0.9, "S2": -0.06}, "list_of_orders": [{"order": "parallel spins", "energy_meV_per_magnetic_atom": 0}, {"order": "spins opposed in none of the V–V pairs at 3.17 Å, none at 5.50 Å and all at 12.29 Å", "energy_meV_per_magnetic_atom": 0.1}, {"order": "spins opposed in 1/3 of the V–V pairs at 3.17 Å, 2/3 at 5.50 Å and none at 12.29 Å (0.4 to 0.9 μB on V)", "energy_meV_per_magnetic_atom": 34}, {"order": "spins opposed in 2/3 of the V–V pairs at 3.17 Å, 2/3 at 5.50 Å and all at 12.29 Å (0.4 μB on V)", "energy_meV_per_magnetic_atom": 89}]}, "ground_state": {"method": "r²SCAN+rVV10", "program": "dft", "energy_above_hull_meV_per_atom": 7}, "notes_on_the_results": {"notes": ["By their coarse meshes of k-points, the list's energies can be several meV off.", "The polarisation is averaged over about 0.1 eV, and is negative since it favours the minority spin.", "The magnetic order is undecided, since the lowest states are too close to rank with confidence. One of them has opposed spins and no net moment, and the values are for another.", "This is the lowest state found from seven collinear starts. The list's distances and energies, per V, are from rougher runs with fewer k-points, on the structure relaxed from parallel spins. With the full k-points, and relaxed only where that promised a gain, the best other state lies 0.3 meV per V higher. The list leaves out further states, from +89 up.", "It isn't a half-metal: the majority spin has a gap of 0.14 eV, but the Fermi level lies 0.16 eV below it.", "The ground state's bands, in r²SCAN+rVV10, touch or overlap only slightly, and that functional can close a real gap."]}}